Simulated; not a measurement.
{"formula": "Cs3Ce2AcS6", "space_group": "C2/m", "property": "effective masses", "method": {"name": "r²SCAN+rVV10 without spin–orbit coupling or phonons, as the bare bands' conductivity masses, averaged over each edge's carriers at 300 K", "program": "The DFT code and BoltzTraP2 26.3.1"}, "notes": ["A carrier's mass is the harmonic mean over directions.", "The distance to the next band is the least at one k-point, among the states within 0.1 eV of the edge.", "Spin–orbit coupling on its heavy atoms can change the masses markedly.", "The moments are held in their order, which a real crystal may have lost at 300 K. Another order, even of nearly the same energy, can halve or double a heavy mass.", "Values are capped at 50 mₑ. A heavier mass is only rough, and the interpolation's noise can make it far too light.", "Coordinates of k are in the reciprocal axes of the conventional cell.", "The remaining notes are on the crystal's structure and ground state.", "r²SCAN leaves the 4f electron of trivalent Ce at the Fermi level, which can make an insulator a metal. A partly filled 4f shell has several states in r²SCAN, and a calculation can end in one that is up to 0.1 eV per atom above the lowest.", "r²SCAN+rVV10 can choose the wrong magnetic order, or give one to a crystal that really has none."], "caution": "Some of these results are doubtful; see the notes after them.", "values": {"electron_mass_mₑ": 0.67, "electron_masses_by_direction_mₑ": {"at 17° from [101]": 0.66, "along b": 0.67, "at 10° from [10−1]": 0.68}, "electron_density_of_states_mass_mₑ": 1.4, "effective_density_of_conduction_states_at_300_K_per_cm3": 4.2e+19, "conduction_bottom_at": "zone-boundary point k = (0, 1, 0)", "distance_to_the_next_conduction_band_of_its_spin_eV": 0.15, "hole_mass_mₑ": "over 50", "hole_masses_by_direction_mₑ": {"at 11° from the normal to the bc plane": "over 50", "along b": "over 50", "at 11° from c": "over 50"}, "hole_density_of_states_mass_mₑ": 30, "effective_density_of_valence_states_at_300_K_per_cm3": 4e+21, "valence_top_at": "Γ", "distance_to_the_next_valence_band_of_its_spin_eV": 2.02}, "structure": {"cell": {"a": 7.487, "b": 12.966, "c": 8.418, "beta": 107.25}, "sites": [["Cs", "2a", 0, 0, 0], ["Cs", "4g", 0, 0.3347, 0], ["Ce", "4h", 0, 0.1668, 0.5], ["Ac", "2d", 0, 0.5, 0.5], ["S", "4i", 0.2194, 0, 0.6894], ["S", "8j", 0.2353, 0.3281, 0.6901]], "relaxed_in": "r²SCAN+rVV10", "starting_structure": "a calculated one from the Alexandria database"}, "ground_state": {"method": "r²SCAN+rVV10", "program": "dft", "energy_above_hull_meV_per_atom": 5, "magnetic_order": "antiferromagnetic", "kind_of_order_is_decided_in_this_method": false}, "notes_on_the_results": {"notes": ["The valence band comes within 0.02 eV of its top at the zone-boundary point k = (0, 1, 0) too.", "Holes, whose edge lies at Γ: 1400 mₑ at 11° from the normal to the bc plane, 1800 along b and 2000 at 11° from c, with a harmonic mean of 1700. Their band comes within 0.02 eV of that edge at the zone-boundary point k = (0, 1, 0), where the gap counts as direct. Their density-of-states mass, with all bands and valleys, is 29.6 mₑ. At the edge's own wavevector, the next band of its spin lies 2.04 eV lower. Among the states within 0.1 eV of the edge, that vertical distance falls to about 2.02 eV.", "The gap of these bands, 0.82 eV, is well under HSE06's, 3.01, so their edges may be other states than the real ones, or have other shapes.", "The conduction band may be cerium's 4f, which r²SCAN misplaces.", "The remaining notes are on the crystal's structure and ground state.", "The magnetic order is undecided, since the lowest states are too close to rank with confidence.", "The gap depends on the order: in r²SCAN+rVV10 and on the same k-points, another state, with a net moment of 2.0 μB per formula unit, has a gap that is 0.09 eV narrower.", "Beside the open 4f shell of trivalent Ce, the gap in r²SCAN+rVV10 usually opens at the 4f levels, and one of this size was typically a third of HSE06's in our tests."], "on_the_method": {"known_error": "We have no test on magnets or on bands as narrow as its holes', whose masses depend strongly on the functional, and whose real carriers often hop as small polarons."}}, "run_times": {"this_property": ["r²SCAN+rVV10 single point with band energies, 5 runs (12 atoms, 100 k-points, spin-polarised): from 3.3 min (bands at 262 k-points) to 6.3 min (bands at 271 k-points) on 16 vCPUs (Intel Xeon), summing to 23 min.", "BoltzTraP2, band interpolation and Boltzmann transport (12 atoms, 14 bands, 548 irreducible k-points): 8 s on 4 vCPUs (AMD EPYC).", "Together these used 6.2 vCPU-hours."]}}